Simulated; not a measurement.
{"formula": "LaAu2Ge2", "space_group": "I4/mmm", "property": "relaxed structure and ground state", "method": {"name": "MS2", "program": "VASP 6.6.1", "in_general": "The crystal is relaxed with density functional theory in VASP, a plane-wave PAW code, using MS2, a meta-GGA functional, with spin. DFT starts from a learned potential's guess (PET-MAD or PET-OMat) where that lies near the starting structure, and from the starting structure too where the guess goes far. A few collinear magnetic orders are tried wherever a moment survives, and the relaxation keeps the starting symmetry unless such an order lowers it. All this is at 0 K, for perfectly ordered crystals, without zero-point energy, spin–orbit coupling, a Hubbard U or long-range dispersion forces. VASP gives the energies, forces and stresses, and our own optimiser moves the atoms and the cell, with the stress corrected for the finite cutoff. In our tests, runs on one structure settled in states up to 0.17 eV per atom apart, and volumes were up to 8% too small."}, "structure": {"cell": {"a": 4.419, "c": 10.413}, "sites": [["La", "2a", 0, 0, 0], ["Au", "4d", 0, 0.5, 0.25], ["Ge", "4e", 0, 0, 0.3819]], "relaxed_in": "MS2", "starting_structure": "a calculated one from the Alexandria database", "before_relaxation": {"space_group": "I4/mmm", "cell": {"a": 4.516, "c": 10.514}, "sites": [["La", "2a", 0, 0, 0], ["Au", "4d", 0, 0.5, 0.25], ["Ge", "4e", 0, 0, 0.3815]]}}, "values": {"volume_Å3_per_atom": 20.33, "density_g_per_cm3": 11.08, "formation_energy_eV_per_atom": -0.664, "band_gap_eV": 0.0, "magnetic_order": "none"}, "notes_on_the_results": {"notes": ["Relaxed LaAu₂Ge₂: space group I4/mmm, 5 atoms in the primitive cell, 20.33 Å³ per atom, 11.08 g/cm³", "Neighbours: La has 8 Ge at 3.36 Å and 8 Au at 3.41 Å [2 more Ge at 3.98 Å]. Au has 4 Ge at 2.60 Å, 4 Au at 3.12 Å and 4 La at 3.41 Å. Ge has 1 Ge at 2.46 Å, 4 Au at 2.60 Å and 4 La at 3.36 Å [1 more La at 3.98 Å].", "Formation energy: −0.664 eV per atom, from double hcp La (space group P6_3/mmc), fcc Au (space group Fm-3m) and Ge (space group Fd-3m).", "Magnetism: no moments. No lower state came from starting with parallel spins.", "Band gap (MS2): none, so it is a metal. The density of states at the Fermi level, averaged over about 0.1 eV, is 0.27 per eV per atom."]}, "run_times": {"this_calculation": ["The learned potential PET-MAD, first guess at the structure, which DFT may not use (5 atoms): 12 s on 4 vCPUs (Intel Xeon).", "VASP, MS2 single point, 4 runs (5 atoms): from 2.5 min (243 k-points, light settings) to 6.5 min (512 k-points) on 4 vCPUs (AMD EPYC), summing to 18 min.", "The learned potential PET-OMat, finite-difference Hessian to precondition DFT's relaxation, 2 runs (5 atoms): 11 to 14 s each on 4 vCPUs.", "VASP, MS2 relaxation, 2 runs (5 atoms): 5.8 min (512 k-points, 3 steps) and 11 min (200 k-points, 4 steps) on 16 vCPUs (AMD EPYC).", "VASP, MS2 single point with band energies (5 atoms, 512 k-points, bands at 128 k-points): 4.5 min on 16 vCPUs (AMD EPYC).", "Together these used 7.0 vCPU-hours."]}}